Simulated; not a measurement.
{"formula": "Pr2Mn2O3Se2", "space_group": "I4/mmm", "property": "electronic permittivity and Born charges", "method": {"name": "HSE06 perturbation theory, with the ions held, on the structure from r²SCAN, in its magnetic order", "program": "our DFT code", "known_error": "In our tests of HSE06 on 15 magnetic insulators, beside four in which it gave no value or didn't finish, the electronic permittivity was typically 6% from the measured one, and no crystal's mean error was much over 10%, except in two compounds of Eu, whose values were 20 and 51% too high, but no tested crystal had 4f in the core."}, "notes": ["The indices and the reflectance, at normal incidence, hold well below the gap and above the vibrations, and the polarisability is by Clausius and Mossotti's relation. A single permittivity is a mean over directions, and the single index and the reflectance follow from the mean electronic permittivity. The principal indices are listed lowest first, and the birefringence is their spread.", "Tensors have x along a and y in the plane of a and b, and a Born tensor is that of the atom at its site's listed position, with a row for each direction of the field. An element's sites are numbered in the structure's order.", "The structure's stability wasn't tested in HSE06.", "The remaining notes are on the crystal's structure and ground state.", "Pr is calculated as trivalent, with its 4f electrons held in the core, so their moment and levels are left out. Its PAW file is pslibrary's, regenerated with an added f projector that was set by agreement with VASP.", "Pr's filled 4f level can really lie above the anions' bands, and narrow the gap greatly.", "r²SCAN can choose the wrong magnetic order, or give one to a crystal that really has none."], "caution": "Some of these results are doubtful; see the notes after them.", "structure": {"cell": {"a": 4.085, "c": 19.135}, "sites": [["Pr", "4e", 0, 0, 0.1874], ["Mn", "4c", 0, 0.5, 0], ["O", "2a", 0, 0, 0], ["O", "4d", 0, 0.5, 0.25], ["Se", "4e", 0, 0, 0.4001]], "relaxed_in": "r²SCAN", "starting_structure": "a calculated one from the Materials Project"}, "values": {"electronic_permittivity": 5.95, "refractive_index": 2.44, "principal_refractive_indices": [2.362, 2.475, 2.475], "birefringence": 0.113, "reflectance_below_the_gap": 0.175, "electronic_polarisability_Å3_per_formula_unit": 23.7, "electronic_permittivity_tensor": [[6.13, 0, 0], [0, 6.13, 0], [0, 0, 5.58]], "born_charges_e": [{"site": "Pr", "mean": 4.36, "tensor": [[4.41, 0, 0], [0, 4.41, 0], [0, 0, 4.26]]}, {"site": "Mn", "mean": 2.51, "tensor": [[2.9, 0, 0], [0, 2.72, 0], [0, 0, 1.92]]}, {"site": "O1", "mean": -2.76, "tensor": [[-3.4, 0, 0], [0, -3.4, 0], [0, 0, -1.5]]}, {"site": "O2", "mean": -3.05, "tensor": [[-3.0, 0, 0], [0, -3.0, 0], [0, 0, -3.14]]}, {"site": "Se", "mean": -2.44, "tensor": [[-2.52, 0, 0], [0, -2.52, 0], [0, 0, -2.28]]}]}, "ground_state": {"method": "r²SCAN", "program": "our DFT code", "energy_above_hull_meV_per_atom": 0, "magnetic_order_without_4f_moments": "antiferromagnetic"}, "notes_on_the_results": {"notes": ["The field's k-mesh was a little too coarse. So HSE06's response is corrected by half of the change that PBEsol+U shows from that mesh to a converged one, since HSE06's electronic permittivity changed by about that share in our tests. Uncorrected, the mean electronic permittivity is 5.79.", "Where the gap without exact exchange is narrow or closed, as it is here, HSE06's electronic permittivity can be far off.", "The remaining notes are on the crystal's structure and ground state.", "Without a U, the gap in r²SCAN of a compound with moments on an open d shell can be several times too narrow."]}, "run_times": {"this_property": ["Our DFT code, HSE06 single point (9 atoms, 25 k-points, spin-polarised): 56 s on 16 vCPUs (AMD EPYC).", "Our DFT code, HSE06 DFPT permittivity and Born charges with their ground state (9 atoms, 25 k-points, spin-polarised): 11 min on 16 vCPUs (AMD EPYC).", "Our DFT code, PBEsol+U single point, 2 runs (9 atoms, spin-polarised): 5 s (64 k-points) and 32 s (243 k-points) on 4 vCPUs.", "Our DFT code, PBEsol+U single point with band energies (9 atoms, 243 k-points, bands at 94 k-points, spin-polarised): 12 s on 16 vCPUs (AMD EPYC).", "Our DFT code, PBEsol+U single point with band energies, 2 runs (9 atoms, 243 k-points, spin-polarised): 27 s (bands at 30 k-points) and 35 s (bands at 34 k-points) on 4 vCPUs (Intel Xeon).", "Our DFT code, PBEsol+U DFPT permittivity and Born charges with their ground state (9 atoms, 25 k-points, spin-polarised): 1.9 min on 4 vCPUs (Intel Xeon).", "Our DFT code, PBEsol+U DFPT permittivity and Born charges with their ground state (9 atoms, 100 k-points, 240-point k-mesh for the field's response in a reduced basis, 400-point k-mesh for the sum of the electric susceptibility, spin-polarised): 4.2 min on 16 vCPUs (AMD EPYC).", "Together these used 4.5 vCPU-hours."]}}